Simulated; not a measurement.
{"formula": "Ba6Sb3IBr2", "space_group": "C2/m", "property": "Mössbauer parameters", "of": {"nucleus": "121Sb"}, "method": {"name": "r²SCAN+rVV10", "program": "dft", "known_error": "In our tests its isomer shifts missed 16 measured ones by 0.5 mm/s on average, and its quadrupole couplings missed 83 measured ones of various elements, three of them Sb's, by 10% in the median."}, "notes": ["The parameters are for atoms at rest. Velocities are for the γ ray of 37.13 keV. The coupling is eQVzz, for the ground level's tabulated quadrupole moment Q of −543 mb (Stone, IAEA, INDC(NDS)-0833, 2021). A site's number counts its element's sites in the structure's order.", "The isomer shift is against InSb, from the density at the nucleus by a straight line that is fitted to the measured shifts of 16 sites. In our tests that line put InSb itself at +0.47 mm/s, and not at zero. How well it ranks similar crystals hasn't been tested.", "Spin–orbit coupling is left out, which can move the gradients at and beside Sb and I. In our tests it moved some heavy elements' by next to nothing, and Bi's in Bi₂Se₃ by over half.", "The remaining notes are on the crystal's structure and ground state.", "Without spin–orbit coupling, a narrow gap in r²SCAN+rVV10 of a compound of Sb, Te, Hg or Tl can be too wide as well as too narrow.", "With spin–orbit coupling a gap in r²SCAN+rVV10 is usually too narrow, so it needn't be nearer the real one than the gap without."], "structure": {"cell": {"a": 21.368, "b": 5.021, "c": 9.769, "beta": 100.93}, "sites": [["Ba", "4i", 0.163, 0, 0.0936], ["Ba", "4i", 0.1731, 0, 0.5752], ["Ba", "4i", 0.4968, 0, 0.7662], ["Sb", "2a", 0, 0, 0], ["Sb", "4i", 0.3344, 0, 0.6672], ["I", "2c", 0, 0, 0.5], ["Br", "4i", 0.3325, 0, 0.1654]], "relaxed_in": "r²SCAN+rVV10", "starting_structure": "a calculated one from the Alexandria database"}, "values": {"sites": {"Sb1": {"isomer_shift_mm_per_s": 1.16, "quadrupole_coupling_mm_per_s": -2.5, "Vzz_1e21_V_per_m2": 5.71, "asymmetry": 0.17, "Vzz_axis": "at 63° to its shortest bond (to Ba)"}, "Sb2": {"isomer_shift_mm_per_s": 1.16, "quadrupole_coupling_mm_per_s": -2.33, "Vzz_1e21_V_per_m2": 5.3, "asymmetry": 0.11, "Vzz_axis": "at 62° to its shortest bond (to Ba)"}}, "mean_isomer_shift_mm_per_s": 1.16}, "ground_state": {"method": "r²SCAN+rVV10", "program": "dft", "energy_above_hull_meV_per_atom": 29, "magnetic_order": "none"}, "notes_on_the_results": {"notes": ["By Löwdin's projections, Sb1's valence shell holds 1.51 s and 4.05 p electrons, of which the p orbital along the axis of Vzz holds 1.36 electrons, and the two across it 1.35 each on average; Sb2's valence shell holds 1.52 s and 4.06 p electrons, of which the p orbital along the axis of Vzz holds 1.36 electrons, and the two across it 1.35 each on average. These counts move charge from anions to cations, so they compare only between sites with like neighbours, and to about 0.03 electron. In our tests an imbalance of under 0.2 electron followed the gradient poorly. In a few test crystals an s electron was worth about −19 mm/s of shift, and a p electron +1."]}, "run_times": {"this_property": ["r²SCAN+rVV10 single point with electric field gradients (12 atoms, 80 k-points): 6 s on 16 vCPUs (AMD EPYC).", "r²SCAN+rVV10 single point (12 atoms, 80 k-points): 8 s on 16 vCPUs (AMD EPYC).", "Together these used 3.7 vCPU-minutes."]}}